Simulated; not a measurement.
{"formula": "ScHf2Rh4Zn", "space_group": "R-3m", "property": "relaxed structure and formation energy", "method": {"name": "r²SCAN", "program": "dft", "known_error": "On alloys and other crystals with few anions or none in our tests, it missed measured formation enthalpies by 0.05 eV per atom and volumes by 1.5% on average. Its competing phases and elements may have used any of our builds. Put on one zero, their energies agreed within 0.13 meV per atom in nine of ten, but about one magnetic run in fifty ended in another state."}, "notes": ["A learned potential took the relaxation's first steps, and DFT finished it. No distortion of lower symmetry was looked for, except any that an order of spins or orbitals brings, so the crystal may be unstable against one.", "The values with spin–orbit coupling rest on a further run, with no atom moved. All the others leave it out.", "The hull is built from a list of measured and predicted phases of these elements, in the same method. Most of those were relaxed by a learned potential and then loosely by DFT, which in a few left the potential's cell as it was.", "In our tests the cohesive energies of 22 transition metals missed by 0.4 eV per atom on average, and a compound carries its elements' errors in proportion.", "The states at the Fermi level are averaged over about 0.1 eV.", "A label such as Rh1 counts that element's sites, in the structure's order.", "The formation energy is relative to hcp Sc (ferromagnetic in r²SCAN, unlike the real metal; the moments lower that metal by about 40 meV per Sc atom), hcp Hf, fcc Rh and hcp Zn.", "Our list of phases has no other structure of this formula, so none was compared."], "caution": "Some of these results are doubtful; see the notes after them.", "values": {"formation_energy_eV_per_atom": -0.936, "energy_above_hull_meV_per_atom": 20, "cohesive_energy_eV_per_atom": 5.93, "band_gap_eV": 0.0, "states_at_fermi_level_per_eV_per_atom": 0.59, "unenhanced_sommerfeld_coefficient_mJ_per_K2_per_mol_of_atoms": 1.39, "density_g_per_cm3": 11.39, "volume_Å3_per_atom": 16.01, "magnetic_order": "none", "formation_energy_with_spin_orbit_eV_per_atom": -0.939, "band_gap_with_spin_orbit_eV": 0.0, "states_at_fermi_level_with_spin_orbit_per_eV_per_atom": 0.59, "dimensions_of_bonding": 3, "is_polar": false, "nearest_neighbours_Å": {"Hf–Rh": 2.68, "Sc–Rh": 2.72, "Rh–Zn": 2.76}, "neighbours": {"Sc": "8 Rh (2 at 2.72 and 6 at 2.74 Å) and 6 Hf at 3.24 Å", "Hf": "8 Rh at 2.68 to 2.86 Å, 3 Zn at 3.11 Å and 3 Sc at 3.24 Å", "Rh1": "4 Hf (1 at 2.68 and 3 at 2.70 Å), 1 Sc at 2.72 Å, 3 Zn at 2.76 Å and 6 Rh (3 at 3.16 and 3 at 3.22 Å)", "Rh2": "3 Sc at 2.74 Å, 1 Zn at 2.77 Å, 4 Hf (3 at 2.79 and 1 at 2.86 Å) and 6 Rh at 3.16 Å", "Zn": "8 Rh (6 at 2.76 and 2 at 2.77 Å) and 6 Hf at 3.11 Å"}, "lowest_mixture_of_other_formulas": [{"formula": "HfRh2Zn", "space_group": "Fm-3m", "share_of_atoms": 0.5, "formation_energy_eV_per_atom": -0.9, "structure_is_from": "the Materials Project"}, {"formula": "HfRh", "space_group": "Cmcm", "share_of_atoms": 0.25, "formation_energy_eV_per_atom": -0.946, "structure_is_by_analogy": true}, {"formula": "ScRh", "space_group": "Pm-3m", "share_of_atoms": 0.25, "formation_energy_eV_per_atom": -1.075, "structure_is_from": "the Materials Project"}], "energy_above_that_mixture_meV_per_atom": 20}, "structure": {"cell": {"a": 4.486, "c": 22.047}, "sites": [["Sc", "3a", 0, 0, 0], ["Hf", "6c", 0, 0, 0.2449], ["Rh", "6c", 0, 0, 0.1235], ["Rh", "6c", 0, 0, 0.3745], ["Zn", "3b", 0, 0, 0.5]], "relaxed_in": "r²SCAN", "before_relaxation": {"source": "a calculated one from the Alexandria database", "space_group": "R-3m", "cell": {"a": 4.518, "c": 22.174}, "sites": [["Sc", "3a", 0, 0, 0], ["Hf", "6c", 0, 0, 0.245], ["Rh", "6c", 0, 0, 0.1232], ["Rh", "6c", 0, 0, 0.3743], ["Zn", "3b", 0, 0, 0.5]]}}, "notes_on_the_results": {"notes": ["In a separate calculation of its elastic constants at 0 K, a strain lowered the structure's energy, so it came out mechanically unstable. These values are for it undistorted.", "No lower state came from starting with parallel or opposed spins."]}, "run_times": {"relaxation_and_ground_state": ["The learned potential PET-MAD, first guess at the structure, which DFT may not use (8 atoms): 19 s on 4 vCPUs (AMD EPYC).", "r²SCAN single point, 11 runs: from 10 s (8 atoms, 256 k-points, light settings) to 31 s (16 atoms, 128 k-points, spin-polarised, light settings) on 4 vCPUs (AMD EPYC), summing to 3.3 min.", "r²SCAN relaxation (8 atoms, 338 k-points, 5 steps): 22 s on 4 vCPUs (AMD EPYC).", "r²SCAN single point with band energies (8 atoms, 392 k-points, bands at 180 k-points): 10 s on 16 vCPUs (AMD EPYC).", "r²SCAN single point with density of states (8 atoms, 196 k-points, 1,568-point k-mesh for the density of states): 17 s on 4 vCPUs (AMD EPYC).", "r²SCAN+SOC single point with density of states (8 atoms, 196 k-points, 1,568-point k-mesh for the density of states): 27 s on 16 vCPUs (AMD EPYC).", "Together these used 27 vCPU-minutes."]}}